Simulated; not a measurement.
{"formula": "Mg2CdZnO4", "space_group": "I-42m", "property": "point defect", "of": {"defect": "Al on Mg's site"}, "method": {"name": "HSE06 supercell at one k-point, with the atoms held where r²SCAN left them after a search in PBEsol, and corrected for its size", "program": "VASP 6.6.1, with our DFT code for the band gap and the permittivities, and pydefect 0.10.1 for the correction"}, "notes": ["Charges from +1 to −1 were calculated, in a supercell of 80 atoms whose images lie 10.4 Å apart. There, at one mean-value k-point, away from Γ, VASP relaxed seven defect structures with PBEsol, and then, with r²SCAN, the best at each charge that the defect held. A relaxation stops, often at its first step in the second functional, once it is predicted to gain under 4 meV more in the first or 8 meV in the second, and that gain is counted. One that runs out of steps may have up to 50 meV left. The size correction (after Kumagai and Oba) uses a static permittivity of 7.2 to 7.5 by axis.", "Only the nearest neighbours are listed, so longer bonds may be left out.", "The remaining notes are on the crystal's structure and ground state.", "The gap of an oxide of Zn, Cd, In or tetravalent Sn in r²SCAN is often half the real one."], "caution": "Some of these results are doubtful; see the notes after them.", "values": {"host_band_gap_eV": 2.99, "stable_charges": [1, 0], "further_charges_may_be_stable": true, "transition_levels": [{"charges": "+1/0", "above_valence_band_eV": 2.92, "below_conduction_band_eV": 0.07, "kind": "shallow donor"}]}, "structure": {"cell": {"a": 4.707, "c": 9.241}, "sites": [["Mg", "4d", 0, 0.5, 0.25], ["Cd", "2a", 0, 0, 0], ["Zn", "2b", 0, 0, 0.5], ["O", "8i", 0.2304, 0.2304, 0.3649]], "relaxed_in": "r²SCAN", "starting_structure": "a calculated one from the Alexandria database"}, "ground_state": {"method": "r²SCAN", "program": "our DFT code", "energy_above_hull_meV_per_atom": 99, "magnetic_order": "none"}, "notes_on_the_results": {"notes": ["VASP then ran HSE06 on two of the defect's structures and on the perfect cell, with the atoms held. Those are the states that were stable in r²SCAN or might become so, and the hybrid hasn't tested any other charge. The valence-band top is the perfect cell's highest level, moved by r²SCAN's step from its k-point to the true top, and the gap of 3.0 eV is HSE06's by our DFT code.", "As the Fermi level rises through the gap, the defect's charge goes from +1 to 0. (+1/0) is shallow: no deeper state of its electron was found, and a hydrogen-like model with a calculated band mass of 0.28 free-electron masses binds it by roughly 0.071 eV. No negative state was found to be stable in the gap.", "Counting from the valence-band top, the study from r²SCAN's energies, in the same gap, has (+1/0) shallow, about 0.071 eV from the conduction-band bottom by a hydrogen-like model.", "At a charge of +1, it has 4 O at 1.80 Å, where Mg had 4 O at 1.98 Å.", "In HSE06 some of the charge is in a band at a charge of 0, so that state is left out.", "At a charge of −1 the extra electrons spread widely from each of the search's usual starting structures that settled in PBEsol, whose conduction band lies too low. So two distorted starting structures were relaxed again at a k-point where that band lies 1.02 eV higher. None gave a settled structure with those electrons localised in the gap. A DX centre isn't ruled out.", "These further numbers aren't settled. A state at a charge of 0 isn't counted, since some of the charge is in a band. If it is counted, then by HSE06's own states, at +1 and 0, (+1/0) lies 0.19 eV inside the conduction band. The energy of so spread an electron depends on the cell. At its one k-point, the perfect crystal's lowest empty level lies 0.63 eV above the conduction-band bottom, and the electron gains up to 0.13 eV by exchange with itself.", "A shallow level's depth isn't the hybrid's own, since the model takes its mass and permittivity from the study in r²SCAN. HSE06 often makes so wide a gap too narrow, by a few tenths of an eV or, in the widest, by over 2 eV, so levels may lie further from one edge or both than is given, and one just inside the true gap may be missed."], "on_the_method": {"known_error": "Twenty donors' levels were 0.13 eV from measured ones on average, but the eight deeper than 0.1 eV were 0.3 off and the worst 1.2."}}, "run_times": {"this_property": ["Our DFT code, r²SCAN single point (8 atoms, 5×5×5 k-mesh): 4 s on 4 vCPUs (AMD EPYC 9R45).", "Our DFT code, HSE06 single point with band energies (8 atoms, 5×5×5 k-mesh, bands at 1 k-point): 26 s on 16 vCPUs (Intel Xeon).", "Our DFT code, r²SCAN single point with band energies (8 atoms, 6×6×6 k-mesh, bands at 4 k-points): 7 s on 4 vCPUs (Intel Xeon).", "Our DFT code, r²SCAN DFPT Γ-point phonons, permittivity and Born charges with their ground state (8 atoms, 128 k-points, further k-points of its own for the field's response): 39 s on 4 vCPUs (AMD EPYC).", "pydefect, finite-size charge corrections, 7 runs: 2 to 3 s each on 4 vCPUs (AMD EPYC), summing to 18 s.", "Its runs, timed or not, include those on the perfect crystal, and the semilocal search for the defect's structures."]}}